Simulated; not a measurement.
{"formula": "Mg2Pt9Ag", "space_group": "P4/mmm", "property": "relaxed structure and formation energy", "method": {"name": "r²SCAN", "program": "our DFT code", "known_error": "On alloys and other crystals with few anions or none in our tests, it missed measured formation enthalpies by 0.05 eV per atom and volumes by 1.5% on average. Its competing phases and elements may have used any of our builds. Put on one zero, their energies agreed within 0.13 meV per atom in nine of ten, but about one magnetic run in fifty ended in another state."}, "notes": ["A learned potential took the relaxation's first steps, and DFT finished it. No distortion of lower symmetry was looked for, except any that an order of spins or orbitals brings, so the crystal may be unstable against one.", "The values with spin–orbit coupling rest on a further run, with no atom moved. All the others leave it out. In our tests on six compounds, our DFT code and VASP differed by 0.01 eV per atom on average in the coupling's effect on the formation energy.", "The hull is built from a list of measured and predicted phases of these elements, in the same method. Most of those were relaxed by a learned potential and then loosely by DFT, which in a few left the potential's cell as it was.", "In our tests the cohesive energies of 22 transition metals missed by 0.4 eV per atom on average, and a compound carries its elements' errors in proportion.", "The states at the Fermi level are averaged over about 0.1 eV.", "A label such as Pt1 counts that element's sites, in the structure's order.", "The formation energy is relative to hcp Mg, fcc Pt and fcc Ag.", "Our list of phases has no other structure of this formula, so none was compared."], "structure": {"cell": {"a": 3.941, "c": 11.844}, "sites": [["Mg", "2g", 0, 0, 0.3345], ["Pt", "1c", 0.5, 0.5, 0], ["Pt", "2e", 0, 0.5, 0.5], ["Pt", "2h", 0.5, 0.5, 0.3355], ["Pt", "4i", 0, 0.5, 0.1707], ["Ag", "1a", 0, 0, 0]], "relaxed_in": "r²SCAN", "before_relaxation": {"source": "a calculated one from the Alexandria database", "space_group": "P4/mmm", "cell": {"a": 3.972, "c": 11.95}, "sites": [["Mg", "2g", 0, 0, 0.3347], ["Pt", "1c", 0.5, 0.5, 0], ["Pt", "2e", 0, 0.5, 0.5], ["Pt", "2h", 0.5, 0.5, 0.3355], ["Pt", "4i", 0, 0.5, 0.1709], ["Ag", "1a", 0, 0, 0]]}}, "values": {"formation_energy_eV_per_atom": -0.422, "energy_above_hull_meV_per_atom": 20, "cohesive_energy_eV_per_atom": 5.21, "band_gap_eV": 0.0, "states_at_fermi_level_per_eV_per_atom": 0.84, "unenhanced_sommerfeld_coefficient_mJ_per_K2_per_mol_of_atoms": 1.98, "density_g_per_cm3": 17.26, "volume_Å3_per_atom": 15.33, "magnetic_order": "none", "formation_energy_with_spin_orbit_eV_per_atom": -0.395, "band_gap_with_spin_orbit_eV": 0.0, "states_at_fermi_level_with_spin_orbit_per_eV_per_atom": 0.82, "dimensions_of_bonding": 3, "is_polar": false, "nearest_neighbours_Å": {"Mg–Pt": 2.77, "Pt–Pt": 2.77, "Pt–Ag": 2.79}, "neighbours": {"Mg": "12 Pt (4 at 2.77, 4 at 2.78 and 4 at 2.79 Å) [cuboctahedron]", "Pt1": "4 Ag at 2.79 Å and 8 Pt at 2.82 Å [cuboctahedron]", "Pt2": "8 Pt (4 at 2.77 and 4 at 2.79 Å) and 4 Mg at 2.78 Å [cuboctahedron]", "Pt3": "8 Pt at 2.77 Å and 4 Mg at 2.79 Å [cuboctahedron]", "Pt4": "2 Mg at 2.77 Å, 8 Pt (2 at 2.77, 4 at 2.79 and 2 at 2.82 Å) and 2 Ag at 2.82 Å [cuboctahedron]", "Ag": "12 Pt (4 at 2.79 and 8 at 2.82 Å) [cuboctahedron]"}, "shortest_distances_of_other_pairs_Å": {"Mg–Mg": 3.92, "Ag–Ag": 3.94, "Mg–Ag": 3.96}, "lowest_mixture_of_other_formulas": [{"formula": "MgPt3", "space_group": "Pm-3m", "share_of_atoms": 0.5, "formation_energy_eV_per_atom": -0.625, "structure_is_from": "the Materials Project"}, {"formula": "MgPt7", "space_group": "Fm-3m", "share_of_atoms": 0.333, "formation_energy_eV_per_atom": -0.348, "structure_is_from": "the Materials Project"}, {"formula": "PtAg", "space_group": "R-3m", "share_of_atoms": 0.167, "formation_energy_eV_per_atom": -0.082, "structure_is_from": "the Materials Project"}], "energy_above_that_mixture_meV_per_atom": 20}, "notes_on_the_results": {"notes": ["No lower state came from starting with parallel or opposed spins."]}, "run_times": {"relaxation_and_ground_state": ["The learned potential PET-MAD, first guess at the structure, which DFT may not use (12 atoms): 11 s on 4 vCPUs (AMD EPYC).", "Our DFT code, r²SCAN single point, 10 runs (12 atoms): from 8 s (243 k-points, light settings) to 18 s (243 k-points, spin-polarised, light settings) on 4 vCPUs (Intel Xeon), summing to 2.5 min.", "Our DFT code, r²SCAN single point, 2 runs (12 atoms, 243 k-points, spin-polarised, light settings): 8 to 14 s each on 16 vCPUs (Intel Xeon).", "Our DFT code, r²SCAN relaxation (12 atoms, 196 k-points, 4 steps): 12 s on 16 vCPUs (Intel Xeon).", "Our DFT code, r²SCAN single point with band energies (12 atoms, 256 k-points, bands at 126 k-points): 17 s on 16 vCPUs (Intel Xeon).", "Our DFT code, r²SCAN single point with density of states (12 atoms, 128 k-points, 1,024-point k-mesh for the density of states): 9 s on 16 vCPUs (Intel Xeon).", "Our DFT code, r²SCAN+SOC single point with density of states (12 atoms, 128 k-points, 1,024-point k-mesh for the density of states): 28 s on 16 vCPUs (Intel Xeon).", "Together these used 34 vCPU-minutes."]}}